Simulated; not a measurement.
{"material": "AlN with Lu on 33.3% of the cation sites, as a (0001) film at -1% biaxial strain", "series": ["AlN with 16 X on cation sites, in a cell of 48 formula units, as a film at -1% strain: the element X changes", "AlN with n Lu on cation sites, in a cell of 48 formula units, as a film at -1% strain: the number n changes", "AlN with 16 Lu on cation sites, in a cell of 48 formula units, as a film: the strain changes"], "method": "Plane-wave PAW DFT in our DFT code, with static nuclei, in a neutral periodic cell of 48 formula units, Al32Lu16N48. Structures were searched with the learned potential PET-MAD, which also proposed the steps, and relaxed on r²SCAN+rVV10's forces at the k-point (¼, ¼, ¼). Values in r²SCAN, PBEsol and LDA are each relaxed again in that functional, on its own lattice, and HSE06's are single points on the r²SCAN+rVV10 structures. Energies, gaps and charges are taken on four k-points that include Γ, after a search for lower electronic states, which also tries spin in the main method, and in the others if the gap is narrow. A gap is between the last filled and the first empty level there, a defect's included. The smooth cutoff is centred at 570 eV, or 510 eV in HSE06. The film is a bulk cell with no surfaces, whose plane is held at this strain from the same composition's stress-free wurtzite phase (positive is tensile). Its height is free. The cations are in one fixed quasi-random arrangement. Coordinations are Hoppe's effective ones, with their weighted bond lengths. The dopants' and vacancies' sites aren't searched again in the reversed state, so it can differ in energy. Uniform reversal is a climbing elastic band on which the columns of atoms along c are held in step. The atoms are otherwise free. A barrier is its top over the starting state. That top wasn't tested for a second unstable direction, so a lower way may lie beside it. The polarisation is half the charge that a reversal moves along c, by Berry phases. Those phases, and the images' and the reversed state's energies, are at (¼, ¼, ¼). The steepest slope is the field along c at which the band's own path would run downhill throughout. Nothing is relaxed in a field, so it only estimates the intrinsic coercive field. Real films switch by nuclei and moving walls, at lower fields. The free path holds no atoms, and its barrier depends on the cell's size. It was searched with PET-MAD, on which its way between the saddles rests. The other methods have only the saddle that is highest in the main one.", "known_errors": ["The checks against measurements give mean differences, for r²SCAN+rVV10 unless another method is named. Our marks were set beforehand. A value's is in brackets, and changes between compositions or stresses have to be within 50% of their size, with 80% going the right way.", "The polarisation, against the remanent one of AlScN, AlBN, AlYN, AlGdN, GaScN and ZnMgO films: 7% off on 15 values (mark 10%); the changes are 37% off; 6 of 6 go the right way. This met our marks.", "The steepest slope of a uniform reversal's energy against its polarisation, in stress-free cells, against alloy films' coercive fields: 4.0 times as large on 9 values (mark 50%). This missed our marks. In clamped AlScN it's 6 times. Films switch by nuclei and moving walls.", "That slope's relative changes, against those of coercive fields: the changes are 39% off; 12 of 14 go the right way. This met our marks.", "Barriers have no measured values. Other dopants weren't checked, nor the effects of vacancies.", "VASP's r²SCAN+rVV10 differs by 1% on 6 barriers (of 228 meV per formula unit on average).", "In undoped crystals, on 24 barriers (of 409 meV per formula unit on average), the differences from the RPA are 3% for r²SCAN+rVV10, 4% for r²SCAN, 8% for PBEsol, 4% for LDA and 2% for HSE06.", "The free path is searched twice, the second time harder, and the lower sound one is kept. ", "Our DFT code warns that the Berry phases' mesh is coarse, but 2×2×4 k-points changed 7 polarisations by 0.2% at most.", "Another quasi-random arrangement of the dopants changed 12 uniform barriers by 4% on average, and 19 meV per formula unit at most."], "starting_state": {"r²SCAN+rVV10": {"a_A": 3.278, "c_A": 5.167, "c_over_a": 1.576, "mean_u": 0.3874, "least_and_most_buckling_of_a_column_A": [0.34, 0.73], "volume_per_cation_site_A3": 24.04, "by_element": {"Al": {"coordination": 4.0, "bond_A": 1.91, "bader_charge_e": 2.49}, "Lu": {"coordination": 4.0, "bond_A": 2.157, "bader_charge_e": 1.92}, "N": {"coordination": 3.6, "bond_A": 1.955, "bader_charge_e": -2.3}}, "mean_stress_in_the_plane_GPa": -2.8}, "gap_eV": {"r²SCAN+rVV10": 3.61, "HSE06": 4.35}}, "uniform_reversal": {"by the layered hexagonal structure": {"motion": "Each buckled layer flattens, and buckles the other way.", "barrier_meV_per_formula_unit": {"r²SCAN+rVV10": 384.9, "r²SCAN": 389.3, "PBEsol": 346.7, "LDA": 353.4, "HSE06": 397.7}, "polarisation_uC_per_cm2": {"r²SCAN+rVV10": 115.1, "r²SCAN": 115.1, "PBEsol": 114.2, "LDA": 115.8}, "steepest_slope_as_a_field_there_and_back_MV_per_cm": {"r²SCAN+rVV10": [32.1, 32.1], "r²SCAN": [32.6, 32.6], "PBEsol": [29.0, 28.9], "LDA": [29.9, 29.9]}, "reversed_state's_energy_meV_per_formula_unit": {"r²SCAN+rVV10": 2.3, "r²SCAN": 2.3, "PBEsol": 2.1, "LDA": 2.1}, "r²SCAN+rVV10": {"anions'_mean_travel_against_the_cations_A": 1.163, "effective_charge_of_an_anion_over_that_travel_e": -2.97, "images": {"charge_switched_uC_per_cm2": [0.0, 5.3, 15.2, 32.7, 56.9, 85.1, 115.6, 145.3, 172.9, 196.7, 214.3, 224.5, 230.2], "energy_meV_per_formula_unit": [0.0, 11.9, 52.4, 131.8, 243.9, 344.2, 384.4, 346.3, 250.3, 140.9, 59.6, 15.9, 2.3], "largest_force_left_eV_per_A": 0.06}}, "top": {"r²SCAN+rVV10": {"a_A": 3.278, "c_A": 4.772, "c_over_a": 1.456, "mean_u": 0.5006, "least_and_most_buckling_of_a_column_A": [-0.02, 0.02], "volume_per_cation_site_A3": 22.21, "by_element": {"Al": {"coordination": 3.3, "bond_A": 1.83, "bader_charge_e": 2.5}, "Lu": {"coordination": 4.2, "bond_A": 2.119, "bader_charge_e": 1.9}, "N": {"coordination": 3.0, "bond_A": 1.877, "bader_charge_e": -2.3}}, "mean_stress_in_the_plane_GPa": -28.4}, "gap_eV": {"r²SCAN+rVV10": 1.91, "HSE06": 2.66}}}}, "lowest_free_path_found": {"search": "PET-MAD relaxed 10 paths, towards 1 reversed state. The one that was kept, by its r²SCAN+rVV10 top, began as the route by the layered hexagonal structure, taken by single columns. It has 20 high summits in PET-MAD, of which r²SCAN+rVV10 refined 1.", "barrier_meV_per_formula_unit": {"r²SCAN+rVV10": 53.4, "r²SCAN": 49.3, "PBEsol": 52.8, "LDA": 56.6, "HSE06": 43.0}, "r²SCAN+rVV10": {"barrier_eV_per_cell": 2.56, "barrier_over_the_lowest_uniform_one": 0.14, "columns_at_the_top": {"under a fifth of the way": 10, "on their way": 1, "over four fifths of the way": 13}}, "top": {"r²SCAN+rVV10": {"a_A": 3.278, "c_A": 5.251, "c_over_a": 1.602, "mean_u": 0.5095, "least_and_most_buckling_of_a_column_A": [-0.79, 0.75], "volume_per_cation_site_A3": 24.44, "by_element": {"Al": {"coordination": 3.9, "bond_A": 1.899, "bader_charge_e": 2.49}, "Lu": {"coordination": 4.1, "bond_A": 2.172, "bader_charge_e": 1.93}, "N": {"coordination": 3.5, "bond_A": 1.945, "bader_charge_e": -2.3}}, "mean_stress_in_the_plane_GPa": -3.0}, "gap_eV": {"r²SCAN+rVV10": 3.2, "HSE06": 3.94}}}, "changes": {"from": "AlN with Lu on 33.3% of the cation sites, as a (0001) film at 0% biaxial strain", "the barrier to uniform reversal by the layered hexagonal structure, in meV per formula unit": {"r²SCAN+rVV10": 67.5, "r²SCAN": 65.3, "PBEsol": 67.0, "LDA": 70.4, "HSE06": 65.6, "methods_agree_on_the_sign": "yes"}, "the barrier on the lowest free path found, in meV per formula unit": {"r²SCAN+rVV10": 4.2, "r²SCAN": 4.5, "PBEsol": 3.1, "LDA": 3.4, "HSE06": 3.4, "methods_agree_on_the_sign": "yes"}, "the polarisation that reverses by the layered hexagonal structure, in μC/cm²": {"r²SCAN+rVV10": 5.9, "r²SCAN": 5.7, "PBEsol": 6.2, "LDA": 6.4, "methods_agree_on_the_sign": "yes"}}, "r²SCAN+rVV10_structure_at_the_top_by_the_layered_hexagonal_structure": {"cell_A": [[9.835, 0.0, 0.0], [0.0, 11.356, 0.0], [0.0, 0.0, 9.543]], "fractional_positions": {"Al": "0.0011 0.0278 0.9788; 0.1583 0.2524 0.9637; 0.9961 0.1617 0.2547; 0.9917 0.0051 0.4661; 0.1560 0.2502 0.4786; 0.9884 0.1693 0.6905; 0.1509 0.4152 0.7091; 0.9974 0.6838 0.2165; 0.1604 0.9314 0.2308; 0.9873 0.5020 0.4732; 0.9895 0.6695 0.7164; 0.1582 0.9257 0.7149; 0.3310 0.1662 0.2235; 0.5030 0.4003 0.2347; 0.5078 0.2447 0.4793; 0.3359 0.4919 0.9701; 0.5042 0.7295 0.9557; 0.5072 0.9198 0.2294; 0.5127 0.7466 0.4860; 0.5113 0.9083 0.7132; 0.8371 0.2501 0.9712; 0.6671 0.1579 0.2408; 0.6748 0.9951 0.4815; 0.8257 0.2477 0.4732; 0.6765 0.1601 0.7122; 0.8380 0.4130 0.7085; 0.6651 0.4958 0.9722; 0.8367 0.9274 0.2281; 0.6760 0.4995 0.4740; 0.8289 0.7547 0.4788; 0.6808 0.6675 0.7136; 0.8428 0.9234 0.7126", "Lu": "0.1578 0.4073 0.2238; 0.9967 0.4964 0.9601; 0.1668 0.7647 0.9697; 0.1548 0.7550 0.4688; 0.3410 0.9966 0.9761; 0.5051 0.2513 0.9811; 0.3446 0.0041 0.4699; 0.3234 0.1691 0.7237; 0.5146 0.4164 0.7199; 0.3358 0.6642 0.2197; 0.3352 0.4854 0.4722; 0.3297 0.6673 0.7207; 0.6685 0.9981 0.9659; 0.8322 0.4086 0.2278; 0.8259 0.7624 0.9626; 0.6722 0.6670 0.2279", "N": "0.9944 0.0056 0.2373; 0.1629 0.2242 0.2404; 0.9916 0.1672 0.4750; 0.1373 0.4108 0.4624; 0.0019 0.0100 0.7084; 0.1372 0.2590 0.7038; 0.9982 0.1842 0.9712; 0.1822 0.4079 0.9736; 0.9946 0.5284 0.2161; 0.1542 0.7672 0.2220; 0.9752 0.6590 0.4926; 0.1532 0.9357 0.4536; 0.9957 0.5013 0.7204; 0.1448 0.7659 0.7165; 0.9977 0.6717 0.9428; 0.1488 0.9428 0.9929; 0.3434 0.0025 0.2265; 0.5007 0.2385 0.2276; 0.3328 0.1912 0.4824; 0.5278 0.4023 0.4836; 0.3354 0.9792 0.7204; 0.5196 0.2346 0.7303; 0.3137 0.1756 0.9657; 0.5018 0.4305 0.9673; 0.3477 0.4792 0.2326; 0.5018 0.7670 0.2320; 0.3475 0.6716 0.4729; 0.5248 0.9059 0.4909; 0.3149 0.4835 0.7103; 0.5220 0.7455 0.7102; 0.3424 0.6516 0.9678; 0.5043 0.8831 0.9526; 0.6679 0.9971 0.2291; 0.8308 0.2275 0.2469; 0.6642 0.1568 0.4703; 0.8340 0.4123 0.4691; 0.6742 0.9989 0.7190; 0.8282 0.2508 0.6977; 0.6881 0.1720 0.9826; 0.8129 0.4052 0.9683; 0.6497 0.4865 0.2376; 0.8480 0.7710 0.2238; 0.6736 0.6642 0.4681; 0.8366 0.9172 0.4818; 0.6955 0.5113 0.7082; 0.8312 0.7604 0.7190; 0.6584 0.6505 0.9728; 0.8587 0.9390 0.9602"}}, "run_times": ["one route's r²SCAN+rVV10 relaxations and elastic bands in our DFT code, with starts and steps from PET-MAD (96 atoms): 1,603 s on 8 vCPUs (Intel Xeon).", "a search for paths with PET-MAD, and its r²SCAN+rVV10 saddles in our DFT code, 2 runs (96 atoms): 1,684 to 6,039 s each on 16 vCPUs (AMD EPYC, Intel Xeon).", "r²SCAN+rVV10 single points in our DFT code, with a search for lower electronic states and Bader charges (96 atoms): 697 s on 8 vCPUs (Intel Xeon).", "the phases, bands and saddle relaxed again in r²SCAN, in our DFT code, with steps from PET-MAD (96 atoms): 1,126 s on 8 vCPUs (Intel Xeon).", "r²SCAN single points in our DFT code, with a search for lower electronic states (96 atoms): 195 s on 8 vCPUs (Intel Xeon).", "the phases, bands and saddle relaxed again in PBEsol, in our DFT code, with steps from PET-MAD (96 atoms): 851 s on 8 vCPUs (Intel Xeon).", "PBEsol single points in our DFT code, with a search for lower electronic states (96 atoms): 58 s on 8 vCPUs (AMD EPYC).", "the phases, bands and saddle relaxed again in LDA, in our DFT code, with steps from PET-MAD (96 atoms): 652 s on 8 vCPUs (Intel Xeon).", "LDA single points in our DFT code, with a search for lower electronic states (96 atoms): 80 s on 8 vCPUs (AMD EPYC).", "HSE06 single points in our DFT code, with a search for lower electronic states (96 atoms): 30 s on one H100.", "r²SCAN+rVV10 single points in our DFT code, with a search for lower electronic states and Berry phases (96 atoms): 269 s on 8 vCPUs (AMD EPYC).", "r²SCAN single points in our DFT code, with a search for lower electronic states and Berry phases (96 atoms): 276 s on 8 vCPUs (AMD EPYC).", "PBEsol single points in our DFT code, with a search for lower electronic states and Berry phases (96 atoms): 130 s on 8 vCPUs (AMD EPYC 9755).", "LDA single points in our DFT code, with a search for lower electronic states and Berry phases (96 atoms): 164 s on 8 vCPUs (AMD EPYC)."]}